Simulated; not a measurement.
{"title": "Diffusion of W through Nb₄N₃, by Nb vacancies", "series": ["Guests in Nb₄N₃, on the Nb site", "W in conducting nitrides, on a metal's site"], "method": "Plane-wave PAW DFT in our DFT code, in a neutral periodic cell of the ideal crystal, of fixed size, at 0 K, with no zero-point energy or spin–orbit coupling. The learned potential PET-OMat-S 1.0 proposed starting structures, and gives none of the values. r²SCAN relaxed them with quicker settings: a 2×2×2 k-mesh, a smearing of 0.2 eV, coarser grids, larger cores for a host's late metals, and plane waves that fade out around 390 eV. r²SCAN's energies are single points at those structures, on a 6×6×6 mesh (interpolated from a coarser one) with that cutoff at 510 eV and a search for lower electronic and magnetic states, and are extrapolated from a smearing of 0.1 eV to none. PBEsol, RPBE and optB86b-vdW gave single points on the coarse mesh, with spin only where r²SCAN has moments and with those structures stretched to each one's own lattice, and take r²SCAN's correction for the mesh. ", "search": "The potential found 29 forms and tried 110 paths between them. r²SCAN then made 20 relaxations, screened the saddles that could matter by single points, and made 11 climbing-image elastic bands, from bent starts. No saddle's vibrations were calculated. The search allows one vacancy, within 5.5 Å of the guest, and at most one host atom on a wrong site, so it leaves out clusters of vacancies. This is diffusion through the perfect lattice, while in a real film grain boundaries are often much faster.", "definitions": "The migration barrier is the highest saddle of the lowest path found on which the guest can travel without end, over the defect's lowest form. The pair has to travel as a whole, so the vacancy must also get round the guest, or leave it and come back. A binding energy is positive where the two attract. The activation energies are the highest saddle over the lone guest on its site, with and without the cost of making the vacancy, and hold at low temperature while few guests are paired. But where a vacancy costs less than the binding energy, most guests on these sites are paired in equilibrium, so the one with equilibrium vacancies counts from the pair, and equals the migration barrier. Clusters aren't allowed for. A guest that prefers another sort of site has to pay that difference too. A removed host atom goes to a reservoir at either of two limits. Each is where the host meets that pure element (body-centred cubic Nb; N₂ gas) or, if that comes first, where the other element's vacancies cost nothing. Each method has its own limits, which are named as in r²SCAN. These are outer bounds, which ignore antisites, the host's other compounds and any that the guest would form. A relaxation volume is by how much the defect would swell the crystal at a fixed shape (which the bulk modulus also assumes), and directions are on the conventional cell's three axes.", "known_errors": "Against measurements, the main method's activation energies with equilibrium vacancies, taken at a pure element's chemical potential or midway between the two and not at these records' narrower limits, were 51% off on average (2.25 eV, and at worst 101% too high, for Mo in MoSi₂) for 10 cases in TiC, ZrC, NbC, NiAl, MoSi₂, TiSi₂, CoSi₂ and TiN, and 9 were too high. That misses our mark for the values. The other functionals erred alike. The cell's size and the search's limits explain a part. The rest, which wasn't tested, is probably that real samples are off stoichiometry, and diffuse by clusters of defects or along boundaries. So diffusion in a real film may be many decades faster. The barrier wasn't checked apart from the other terms. In tests, a final mesh 1.6 times as dense moved 9 barriers by 0.01 eV on average (0.4% of their size, and 0.03 eV at most), and 21 vacancies' formation energies by 0.03 eV on average (1.4% of their size, and 0.13 eV at most). Cells of twice the size moved 14 barriers by 0.09 eV on average (3.0% of their size, and 0.39 eV at most), and 12 vacancies' formation energies by 0.07 eV on average (2.3% of their size, and 0.29 eV at most). VASP in our DFT code's place moved 7 barriers by 0.01 eV on average (0.3% of their size, and 0.02 eV at most), and 4 vacancies' formation energies by 0.01 eV on average (0.3% of their size, and 0.02 eV at most). The search can miss a lower path or form. Of 53 routes that a test searched again, twice as hard and with other potentials, 4 ended with a saddle or a resting form over 0.1 eV lower, and 2 with one that much higher, by up to 23% of the barrier. Binding energies are less sure in proportion. The denser mesh moved 7 of them by 0.03 eV on average (9% of their size, and 0.06 eV at most), and the larger cells moved 10 by 0.04 eV (10%, and 0.14 eV at most).", "host": {"name": "Nb₄N₃", "structure": "Nb₄N₃ type, which is rock salt with ordered vacancies on a quarter of the nitrogen sites", "space_group": "I4/mmm (139)", "r²SCAN lattice constants, Å": [4.396, 4.396, 8.615], "r²SCAN bulk modulus, GPa": 299, "supercell": "112 sites, at least 12.31 Å from their images", "formation energy, eV per atom": {"r²SCAN": -1.13, "PBEsol": -1.17, "RPBE": -0.84, "optB86b-vdW": -1.16}, "r²SCAN mean Bader charges, e": {"Nb": 1.36, "N": -1.82}, "r²SCAN chemical potentials, in eV from the pure elements'": {"Nb-rich (where N vacancies cost nothing)": {"Nb": -0.1, "N": -2.51}, "N-rich (where Nb vacancies cost nothing)": {"Nb": -1.73, "N": -0.34}}}, "values": {"migration barrier, eV": {"r²SCAN": 3.78, "PBEsol": 3.76, "RPBE": 3.57, "optB86b-vdW": 3.64}, "vacancy's formation energy, eV": {"against pure Nb": {"r²SCAN": 1.73, "PBEsol": 2.21, "RPBE": 1.45, "optB86b-vdW": 2.07}, "Nb-rich (where N vacancies cost nothing)": {"r²SCAN": 1.63, "PBEsol": 2.2, "RPBE": 1.37, "optB86b-vdW": 2.05}, "N-rich (where Nb vacancies cost nothing)": {"r²SCAN": 0.0, "PBEsol": 0.16, "RPBE": 0.0, "optB86b-vdW": 0.04}}, "activation energy with equilibrium vacancies, eV": {"Nb-rich (where N vacancies cost nothing)": {"r²SCAN": 5.28, "PBEsol": 5.84, "RPBE": 4.82, "optB86b-vdW": 5.57}, "N-rich (where Nb vacancies cost nothing)": {"r²SCAN": 3.78, "PBEsol": 3.8, "RPBE": 3.57, "optB86b-vdW": 3.64}}, "binding energy of the lowest pair, eV": {"r²SCAN": 0.13, "PBEsol": 0.12, "RPBE": 0.12, "optB86b-vdW": 0.12}, "activation energy at a fixed concentration of vacancies, eV": {"r²SCAN": 3.66, "PBEsol": 3.64, "RPBE": 3.45, "optB86b-vdW": 3.52}, "the path's highest hop that moves the guest": {"in which": "the guest moves 3.03 Å", "its top over the lowest pair, eV": {"r²SCAN": 3.78, "PBEsol": 3.76, "RPBE": 3.52, "optB86b-vdW": 3.64}}, "directions": "That barrier is for travel within the (0 0 1) plane or any equivalent. A vacancy that goes further than 5.5 Å from the guest wasn't tried, and might open more directions at that barrier.", "migration barrier in all three dimensions (an upper bound), eV": {"r²SCAN": 4.66, "PBEsol": 4.76, "RPBE": 4.34, "optB86b-vdW": 4.63}, "agreement": "r²SCAN, PBEsol, RPBE and optB86b-vdW put the migration barrier from 3.57 to 3.78 eV, a spread of 6% of r²SCAN's value."}, "rates": {"about": "Each is log₁₀ of a rate in s⁻¹, as ν exp(−E/kT) with that functional's energy. ν is 3.3 THz, the frequency in a sine-shaped well of the limiting hop's r²SCAN height, length and mass. That leaves out the entropy and the number of equivalent hops, which can add two or more decades, and an error of 0.1 eV is 0.75 decades at 400 °C.", "one pair's passages over the highest saddle": {"100 °C": {"r²SCAN": -38.6, "PBEsol": -38.2, "RPBE": -35.6, "optB86b-vdW": -36.6}, "400 °C": {"r²SCAN": -15.8, "PBEsol": -15.6, "RPBE": -14.2, "optB86b-vdW": -14.7}, "800 °C": {"r²SCAN": -5.3, "PBEsol": -5.1, "RPBE": -4.2, "optB86b-vdW": -4.6}}}, "the lowest form, in r²SCAN": {"form": "The guest is on a site of Nb, 0.08 Å from its centre. Empty site: Nb (3.1 Å from the guest).", "guest's nearest atoms' distances, Å": {"N": [2.06, 2.11, 2.14, 2.19]}, "guest's Bader charge, e": 1.0, "guest's Bader volume, Å³": 15.1, "guest's moment, μB": 0.0, "relaxation volume, Å³": -6.0, "atoms around the guest (x y z from it, Å)": "N -0.04 0.00 -2.06; N 2.11 0.00 0.14; N -0.05 0.00 2.14; N -2.19 0.00 0.08; Nb 0.01 -2.14 -2.00; Nb 0.01 2.14 -2.00; Nb 2.14 -2.15 0.02; Nb 2.14 2.15 0.02; Nb -0.04 2.19 2.14; Nb -0.04 -2.19 2.14; Nb -2.23 -2.19 0.06; Nb -2.23 2.19 0.06; Nb -2.29 0.00 -2.14; Nb 2.15 0.00 2.34; Nb -2.25 0.00 2.33"}, "the highest saddle, in r²SCAN": {"on a hop in which": "the guest moves 3.03 Å", "guest's nearest atoms' distances, Å": {"N": [2.02, 2.25, 2.56], "Nb": [2.53]}, "guest's Bader charge, e": 0.83, "guest's Bader volume, Å³": 16.9, "guest's moment, μB": 0.59, "relaxation volume, Å³": -2.8, "atoms around the guest (x y z from it, Å)": "N 0.22 -1.22 1.59; N -1.88 -1.09 -0.61; Nb -2.15 1.13 -0.73; N -1.85 1.02 1.46; Nb 2.45 1.03 -0.64; N 2.41 -1.16 -0.64; Nb -2.01 -1.13 1.64; Nb 0.21 0.97 -2.74; N 0.22 -1.16 -2.70; N 2.40 1.06 1.54; Nb 2.39 -1.09 1.58; Nb 0.21 3.15 -0.57"}, "path": {"about": "Energies here are r²SCAN's with the quicker settings, over form A, which is the lowest with the final ones. These hops can be repeated without end, and each round advances the guest by 3.11 Å along [1 -1 0] on average.", "forms": {"A": {"energy, eV": 0.0, "form": "The guest is on a site of Nb, 0.08 Å from its centre. Empty site: Nb (3.1 Å from the guest)."}, "B": {"energy, eV": 0.11, "form": "The guest is on a site of Nb, 0.11 Å from its centre. Empty site: Nb (3.1 Å from the guest)."}, "C": {"energy, eV": 1.3, "form": "The guest is on a site of Nb, 0.23 Å from its centre. Empty site: Nb (3.0 Å from the guest)."}, "D": {"energy, eV": 0.56, "form": "The guest is on a site of Nb, 0.18 Å from its centre. Empty site: Nb (4.0 Å from the guest)."}, "E": {"energy, eV": 0.69, "form": "The guest is on a site of Nb, 0.13 Å from its centre. Empty site: Nb (3.2 Å from the guest)."}, "F": {"energy, eV": 0.13, "form": "The guest is on a site of Nb, 0.04 Å from its centre. Empty site: Nb (5.3 Å from the guest)."}, "G": {"energy, eV": 0.58, "form": "The guest is on a site of Nb, 0.05 Å from its centre. Empty site: Nb (4.4 Å from the guest)."}}, "hops": [{"from": "B", "to": "C", "in which": "the guest moves 3.03 Å", "top, eV": 3.84}, {"from": "C", "to": "D", "in which": "an atom of Nb moves 3.0 Å", "top, eV": 3.83}, {"from": "D", "to": "C", "in which": "an atom of Nb moves 3.0 Å", "top, eV": 3.83}, {"from": "C", "to": "B", "in which": "the guest moves 3.03 Å", "top, eV": 3.84}, {"from": "B", "to": "E", "in which": "an atom of Nb moves 2.94 Å", "top, eV": 3.11}, {"from": "E", "to": "F", "in which": "an atom of Nb moves 3.02 Å", "top, eV": 3.36}, {"from": "F", "to": "G", "in which": "an atom of Nb moves 2.99 Å", "top, eV": 3.3}, {"from": "G", "to": "F", "in which": "an atom of Nb moves 2.99 Å", "top, eV": 3.3}, {"from": "F", "to": "E", "in which": "an atom of Nb moves 3.02 Å", "top, eV": 3.36}, {"from": "E", "to": "B", "in which": "an atom of Nb moves 2.94 Å", "top, eV": 3.11}]}, "run_times": ["r²SCAN relaxation of the perfect supercell, in our DFT code (112 atoms): 61 s on 16 vCPUs (AMD EPYC).", "r²SCAN single points at the full cutoff, on the fine mesh with a search for lower electronic states, and on the coarse mesh, in our DFT code, 8 runs (111 to 112 atoms): 480 to 1,297 s each on 16 vCPUs (AMD EPYC, Intel Xeon).", "single points in PBEsol, RPBE, optB86b-vdW, in our DFT code, 4 runs (111 to 112 atoms): 123 to 7,038 s each on 8 vCPUs (AMD EPYC, Intel Xeon).", "relaxations of a reference crystal or molecule in each functional, in our DFT code, 8 runs (1 to 7 atoms): 7 to 106 s each on 8 vCPUs (AMD EPYC).", "a search for forms and paths with the learned potential PET-OMat-S 1.0, which only proposes structures (111 atoms): 512 s on 8 vCPUs (Intel Xeon).", "a stretch of the search for the lowest path, which is many r²SCAN relaxations and elastic bands, in our DFT code, 6 runs (111 atoms): 1,320 to 5,192 s each on 16 vCPUs (AMD EPYC, Intel Xeon).", "single points in HSE06, in our DFT code (111 atoms): 84 s on one H100.", "a search for single sites' forms with the learned potential PET-OMat-S 1.0, which only proposes structures, 2 runs (111 to 112 atoms): 81 to 933 s each on 4 vCPUs (AMD EPYC).", "r²SCAN relaxations of one site, in our DFT code, 2 runs (111 to 112 atoms): 590 to 841 s each on 8 vCPUs (AMD EPYC, Intel Xeon)."]}